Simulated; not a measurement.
{"formula": "RbCaH2F", "space_group": "P4/mmm", "property": "refractive index and optical absorption", "method": {"name": "r²SCAN by independent particles, moved to HSE06's gap, without excitons, local fields, phonons or spin–orbit coupling", "program": "dft", "known_error": "In our tests on 54 crystals with direct gaps over 1.2 eV, it missed the refractive index measured below the gap by 3% on average, while Abbe numbers were about a quarter too high, and absorption near the edge was often only half the measured."}, "notes": ["The onsets rest on HSE06's gap, which is too narrow in such halides, and leave out excitons, which lower a real edge and so take back part of that error. In our tests on five, that gap lay from 1.5 eV under the measured edge of absorption to 0.3 above it.", "The remaining notes are on the crystal's structure and ground state.", "The gap in r²SCAN is typically 20 to 30% too narrow, by our tests."], "values": {"refractive_index_at_long_wavelengths": 1.6, "electronic_permittivity": 2.57, "refractive_index_at_589_nm": 1.63, "refractive_index_at_589_nm_by_polarisation": {"across c": 1.64, "along c": 1.61}, "birefringence_at_long_wavelengths": 0.019, "birefringence_at_589_nm": 0.024, "abbe_number": 29, "onset_of_direct_absorption_at_1_per_μm_eV": 4.27, "onset_above_band_gap_eV": 0.03, "onset_of_direct_absorption_at_10_per_μm_eV": 5.74, "direct_absorption_at_589_nm_per_μm": 0, "efficiency_of_an_ideal_solar_cell_0.5_μm_thick_by_direct_absorption_percent": 0.0}, "structure": {"cell": {"a": 4.493, "c": 4.463}, "sites": [["Rb", "1a", 0, 0, 0], ["Ca", "1d", 0.5, 0.5, 0.5], ["H", "2e", 0, 0.5, 0.5], ["F", "1c", 0.5, 0.5, 0]], "relaxed_in": "r²SCAN", "starting_structure": "a calculated one from the Alexandria database"}, "ground_state": {"method": "r²SCAN", "program": "dft", "energy_above_hull_meV_per_atom": 7, "magnetic_order": "none"}, "notes_on_the_results": {"notes": ["Every transition is moved up by 0.68 eV, which makes the least direct gap 4.24 eV, as in HSE06. That is also its band gap.", "The transition across r²SCAN's least direct gap, at M, is allowed: its Kane energy 2|p|²/m is 2.53 eV, as a mean over polarisations (3.8 across c and 0.00 along c). That is summed over the 2 transitions within about 0.03 eV of the lowest.", "Some polarisation reaches 1 per μm at 4.26 eV, and at 5.21 eV all of them do, a spread of 0.96 eV. By axis, it is first reached at 4.26 eV across c and 5.21 eV along c.", "Up to 11 eV, the mean ε₂, smoothed by 0.1 eV, has peaks of 4.3 at 7.8 eV and 1.9 at 9.3 eV."]}, "run_times": {"this_property": ["HSE06 single point with band energies (5 atoms, 54 k-points, bands at 3 k-points): 7 s on 16 vCPUs (Intel Xeon).", "r²SCAN single point with independent-particle optics (5 atoms, 200 k-points, 100-point k-mesh for the optics, 38 bands, k·p interpolation between the k-points): 18 s on 4 vCPUs (Intel Xeon).", "r²SCAN single point with independent-particle optics (5 atoms, 200 k-points, 1 k-point for the optics, 16 empty bands): 6 s on 4 vCPUs (Intel Xeon).", "Together these used 3.5 vCPU-minutes."]}}